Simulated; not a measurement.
{"formula": "Rb3Ag2FeF9", "space_group": "P-3m1", "property": "magnetocrystalline anisotropy and orbital moments", "method": {"name": "r²SCAN with spin–orbit coupling, by second variation with a local stand-in for r²SCAN's exchange–correlation kernel in the spins' response", "program": "dft", "known_error": "On 20 ferromagnetic metals in our tests, given their measured structures and orders, it had the measured easy direction for 15 and the anisotropy constant within a factor of two for 10, but another order can reverse its sign."}, "notes": ["The finest k-mesh has 1,152 points, with 138 empty bands and a smearing of 0.1 eV.", "An element's sites are numbered as they come in the structure.", "The remaining notes are on the crystal's structure and ground state.", "r²SCAN+U can choose the wrong magnetic order, or give one to a crystal that really has none."], "caution": "The crystal's structure or ground state is in some doubt; see the notes after the results.", "values": {"anisotropy_constant_MJ_per_m3": null}, "structure": {"cell": {"a": 6.119, "c": 7.535}, "sites": [["Rb", "1a", 0, 0, 0], ["Rb", "2d", "1/3", "2/3", 0.3129], ["Ag", "2d", "1/3", "2/3", 0.8218], ["Fe", "1b", 0, 0, 0.5], ["F", "3e", 0.5, 0, 0], ["F", "6i", 0.1501, 0.8499, 0.6475]], "relaxed_in": "r²SCAN+U (U = 2.5 eV on Fe)", "starting_structure": "a calculated one from the Alexandria database"}, "ground_state": {"method": "r²SCAN+U", "program": "dft", "energy_above_hull_meV_per_atom": 10, "magnetic_order": "ferrimagnetic"}, "notes_on_the_results": {"notes": ["None of the figures below is given as a value, since it is an oxide or a halide that comes out as a metal, which is often false and then spoils the anisotropy.", "Spin–orbit coupling is added to the collinear state by second variation. In r²SCAN the spin moments within atomic spheres are Ag −0.27, Fe 3.96, F1 −0.09, F2 0.08 μB. This calculation leaves out the U, so its moments and gap differ from the ground state's. The net spin moment gives μ₀M = 0.19 T.", "The spins come out lying in the plane at right angles to c. Along c they cost 0.0066 meV per magnetic atom more, so K = −0.0043 MJ/m³, to within about 0.0010 from the k-points and their smearing.", "Orbital moments within atomic spheres, in second variation, with the spins along c and then along a, and positive where parallel to the atom's spin: Ag 0.061 and 0.063; Fe 0.006 and 0.006; F1 −0.004 and −0.004 μB.", "The remaining notes are on the crystal's structure and ground state.", "The Fe ions lie on a symmetry axis and, by a rough count from the net moment, may have their d level partly filled. Uniform strains that split it led to no clearly lower state, but no run started from a Jahn–Teller distortion that alternates from ion to ion. So r²SCAN+U could have missed a gap that needs such a distortion, or an order of the orbitals or charges.", "The ground state's Fermi level lies about 0.3 eV below a gap of about 1.4 eV, with 1 hole between them for every 15 atoms.", "The crystal comes out as a metal with its U, which suits insulators: a U favours moments, and an order of charges or orbitals that would open a gap can be missed."]}, "run_times": {"this_property": ["r²SCAN single point with force-theorem magnetic anisotropy, 2 runs (15 atoms, 144 k-points, spin-polarised): 39 s and 2.1 min (1,152-point k-mesh for the non-self-consistent bands) on 16 vCPUs (Intel Xeon).", "pymatgen, Ewald sums of magnetic dipoles: 1 s on 4 vCPUs (Intel Xeon).", "Together these used 44 vCPU-minutes."]}}